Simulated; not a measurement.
{"material": "amorphous Hf₇₁Si₂₉ oxynitride with 43% N", "family": "amorphous high-κ oxides", "design": {"base": "Hf", "second": "Si", "second_percent": 29, "third": null, "third_percent": 0, "fourth": null, "fourth_percent": 0, "nitrogen": 43}, "nominal_atomic_percent": {"Hf": 26.83, "N": 26.75, "O": 35.46, "Si": 10.96}, "method": "One cell of this glass, which learned potentials quenched from the melt and DFT then relaxed. One cell's values scatter about the glass's. Springs kept the hot anions from pairing. So fast a quench leaves more disorder than a real glass has, and the composition may really crystallise or unmix. VASP then calculated the cells in r²SCAN+rVV10 at one k-point, without spin. A cell counts as relaxed if no force is over 0.15 eV/Å. A learned potential proposes how the ions follow a strain or a field, and directions in which it slides are pinned. That can leave one cell's modulus a fifth too high. The moduli are Voigt's averages, an upper bound. Neighbours are counted within 1.32 times the cation's usual distance to its three nearest anions, and their means are over the cations. The mean bond length averages each kind of bond's median. The formation energy is from the elements' crystals and molecules, whose runs had their own cutoff and k-meshes, with no correction. The electrons' responses are plain r²SCAN's. The spectrum is of independent electrons on a finer mesh, with the empty bands raised by HSE06's shift. Tauc's line is fitted where α is 30,000 to 200,000 per cm, and no gap is given where it ends well below the cells' lowest transitions. The index is at 633 nm, from ε∞ in a finite field, with that spectrum's dispersion.", "check_against_measurements": {"summary": "Against measurements on dense films and bulk glasses of oxides and oxynitrides, this method's mean error, and its root-mean-square error in a change, were: density 1% low and 5% (45 cases); Young's modulus 18% low and 21% (29 cases); index 1% high and 3% (34 cases); dielectric constant κ 3% low and 37% (76 cases); Tauc gap 13% low and 23% (31 cases, and 1 with no value). Over amorphous materials of all sorts, they were 1% high and 2% for 50 bond lengths, and 1% high and 13% for 53 coordination numbers. No formation energy or thermal conductivity was compared.", "properties": {"density": {"bar": "met", "least_change_taken_as_resolved": "12%"}, "Young's modulus": {"bar": "missed, with an error in a change of 21% (23% among films), against a bar of 11% and 64% for predicting no change", "least_change_taken_as_resolved": "26%"}, "refractive index": {"bar": "missed, with an error in a change of 4.1% among films, against a bar of 3.5% and 19% for predicting no change", "least_change_taken_as_resolved": "7%"}, "dielectric constant κ": {"bar": "missed, with an error in a change of 37% (45% among films), against a bar of 15% and 90% for predicting no change", "least_change_taken_as_resolved": "57%"}, "Tauc gap": {"bar": "missed, with an error in a change of 23%, against a bar of 9% and 39% for predicting no change", "least_change_taken_as_resolved": "26%"}, "mean bond length": {"bar": "missed, with an error in a change of 2.7% among films, against a bar of 2% and 22% for predicting no change", "least_change_taken_as_resolved": "4%"}, "mean coordination number": {"bar": "missed, with an error in a change of 13% (15% among films), against a bar of 10% and 69% for predicting no change", "least_change_taken_as_resolved": "17%"}}}, "atoms_in_the_cell": {"Hf": 26, "N": 26, "O": 35, "Si": 11}, "density_g_per_cm3": 7.902, "youngs_modulus_gpa": 137.722, "mean_coordination": 5.459, "mean_bond_length_angstrom": 2.042, "formation_energy_ev_per_atom": -2.597, "static_dielectric_constant": 17.486, "refractive_index": 2.208, "tauc_gap_ev": 3.846, "bulk_modulus_gpa": 110.265, "shear_modulus_gpa": 53.305, "electronic_dielectric_constant": 4.665, "hse06_gap_between_levels_at_gamma_ev": 4.149, "failures": [], "structure_from_the_learned_potential": {"cubic_cell_side_angstrom": 10.794, "positions_angstrom": {"Hf": [[0.866, 0.59, 2.355], [7.399, 4.367, 10.768], [1.402, 0.735, 9.026], [10.653, 8.888, 7.587], [0.564, 3.064, 0.02], [0.658, 9.066, 0.084], [8.977, 5.174, 8.12], [3.972, 4.131, 0.126], [3.766, 1.704, 2.775], [9.323, 8.057, 2.364], [0.554, 4.283, 3.172], [5.942, 2.538, 8.38], [3.901, 9.468, 3.77], [5.103, 6.443, 9.06], [1.316, 0.427, 5.623], [3.917, 9.41, 0.581], [8.555, 7.894, 10.014], [6.171, 4.843, 6.161], [9.045, 10.301, 4.829], [8.373, 5.22, 3.719], [6.233, 1.93, 4.554], [2.748, 6.696, 2.056], [6.012, 6.578, 1.878], [5.186, 8.676, 6.83], [2.089, 6.136, 7.799], [8.809, 0.76, 9.568]], "N": [[1.38, 2.119, 7.124], [3.562, 7.736, 7.759], [7.284, 6.941, 3.615], [5.446, 0.067, 0.082], [9.743, 4.474, 0.005], [4.422, 8.095, 2.179], [10.293, 9.956, 9.342], [10.388, 2.097, 9.123], [7.303, 3.743, 4.674], [9.195, 7.44, 8.003], [6.316, 7.185, 7.474], [2.107, 9.462, 4.744], [7.884, 8.734, 5.848], [10.022, 5.945, 2.554], [10.594, 9.66, 1.824], [5.632, 5.603, 0.04], [10.227, 7.368, 0.308], [2.231, 3.106, 9.581], [5.675, 2.907, 10.567], [1.778, 10.093, 7.433], [8.117, 1.289, 4.963], [4.248, 5.276, 2.24], [8.139, 5.715, 6.274], [9.913, 3.744, 4.356], [5.379, 8.646, 4.827], [2.58, 9.93, 9.855]], "O": [[1.241, 7.846, 8.85], [10.31, 8.408, 4.317], [5.426, 4.649, 8.078], [7.732, 3.729, 8.786], [10.257, 10.503, 6.453], [2.297, 7.967, 0.636], [7.369, 4.851, 1.97], [1.279, 5.23, 1.128], [5.872, 1.669, 2.254], [4.739, 0.458, 4.236], [0.172, 4.615, 7.893], [2.339, 4.548, 3.982], [5.268, 8.427, 10.022], [7.833, 6.074, 9.647], [2.817, 4.444, 7.128], [7.855, 1.524, 0.384], [0.998, 7.381, 6.272], [3.02, 10.634, 2.031], [4.726, 5.508, 4.979], [3.07, 2.864, 1.38], [7.642, 7.766, 1.068], [1.754, 7.104, 3.664], [5.86, 2.75, 6.371], [5.445, 10.185, 8.091], [7.861, 9.434, 3.358], [3.987, 2.032, 8.005], [7.609, 9.682, 9.664], [9.362, 2.961, 6.773], [0.373, 2.615, 2.051], [0.917, 0.914, 0.283], [4.525, 3.139, 3.99], [10.662, 0.503, 4.118], [3.221, 5.695, 9.526], [2.139, 1.43, 3.926], [7.377, 1.159, 8.365]], "Si": [[1.079, 8.09, 4.759], [6.21, 1.494, 0.656], [8.764, 2.864, 5.205], [6.994, 8.401, 4.389], [7.919, 7.356, 6.835], [10.743, 2.942, 7.662], [10.438, 5.752, 0.871], [5.984, 9.89, 9.59], [3.95, 4.658, 3.831], [2.519, 8.948, 8.444], [2.711, 3.018, 7.924]]}}, "structure_relaxed_by_dft": {"cubic_cell_side_angstrom": 10.727, "positions_angstrom": {"Hf": [[0.784, 0.61, 2.314], [7.358, 4.323, 10.706], [1.881, 0.91, 9.003], [10.541, 8.879, 7.576], [0.61, 3.071, 10.703], [0.682, 9.079, 0.069], [8.955, 5.123, 8.121], [3.937, 4.114, 0.127], [3.692, 1.631, 2.716], [9.272, 7.973, 2.344], [0.531, 4.101, 3.149], [5.902, 2.449, 8.353], [3.722, 9.279, 3.756], [5.121, 6.382, 9.005], [1.21, 0.564, 5.618], [3.913, 9.253, 0.612], [8.546, 7.905, 9.944], [6.113, 4.812, 6.181], [8.956, 10.252, 4.789], [8.34, 5.143, 3.757], [6.082, 1.865, 4.563], [2.703, 6.558, 2.069], [5.999, 6.516, 1.868], [5.238, 8.633, 6.758], [2.071, 6.157, 7.753], [8.809, 0.723, 9.523]], "N": [[1.449, 2.245, 7.001], [3.56, 7.753, 7.63], [7.298, 6.893, 3.574], [5.38, 0.068, 0.136], [9.701, 4.479, 10.609], [4.414, 7.943, 2.151], [9.998, 9.664, 9.369], [10.479, 2.015, 9.049], [7.202, 3.674, 4.686], [9.146, 7.349, 7.922], [6.259, 7.007, 7.327], [2.007, 9.592, 4.828], [7.783, 8.668, 5.823], [10.052, 5.811, 2.564], [10.475, 9.629, 1.815], [5.621, 5.538, 0.043], [10.195, 7.334, 0.368], [2.311, 3.198, 9.478], [5.63, 2.859, 10.523], [1.731, 10.16, 7.439], [7.961, 1.239, 5.024], [4.251, 5.159, 2.18], [8.137, 5.618, 6.187], [9.839, 3.618, 4.366], [5.316, 8.592, 4.755], [2.657, 9.836, 9.782]], "O": [[1.246, 7.851, 8.786], [10.278, 8.317, 4.27], [5.328, 4.529, 8.101], [7.649, 3.687, 8.704], [10.133, 10.48, 6.441], [2.252, 7.898, 0.697], [7.384, 4.776, 1.966], [1.298, 5.119, 1.041], [5.822, 1.683, 2.294], [4.578, 0.404, 4.203], [0.224, 4.609, 7.852], [2.293, 4.8, 3.835], [5.245, 8.36, 9.946], [7.767, 6.059, 9.577], [2.907, 4.528, 6.998], [7.828, 1.498, 0.407], [1.022, 7.356, 6.232], [2.951, 10.478, 2.052], [4.741, 5.461, 4.909], [2.926, 2.808, 1.338], [7.607, 7.722, 1.049], [2.115, 7.425, 3.711], [5.692, 2.701, 6.373], [5.4, 10.165, 8.044], [7.794, 9.39, 3.319], [3.837, 1.88, 8.031], [7.513, 9.651, 9.635], [9.308, 2.934, 6.778], [0.155, 2.546, 1.921], [1.044, 0.833, 0.217], [4.35, 3.074, 4.002], [10.508, 0.565, 4.089], [3.218, 5.742, 9.469], [1.999, 1.582, 3.826], [7.394, 1.145, 8.306]], "Si": [[1.107, 8.147, 4.778], [6.185, 1.475, 0.699], [8.648, 2.796, 5.227], [6.93, 8.345, 4.332], [7.89, 7.241, 6.744], [0.001, 2.926, 7.608], [10.404, 5.702, 0.843], [5.914, 9.856, 9.555], [3.927, 4.623, 3.781], [2.522, 8.943, 8.335], [2.754, 3.121, 7.796]]}}, "run_times": ["melt and quench on the learned potential PET-MAD-S 1.6 (with VASP's single points, to correct its pressure), 6 runs (98 to 103 atoms): 4,987 to 12,301 s each on 4 vCPUs (AMD EPYC).", "r²SCAN+rVV10 relaxation in VASP, 6 runs (98 to 103 atoms): 270 to 1,032 s each on 16 vCPUs (AMD EPYC, Intel Xeon).", "r²SCAN response to a field in VASP, 4 runs (98 to 103 atoms): 742 to 1,768 s each on 16 vCPUs (AMD EPYC, Intel Xeon).", "r²SCAN+rVV10 force constants in VASP, 4 runs (98 to 103 atoms): 630 to 829 s each on 16 vCPUs (AMD EPYC).", "r²SCAN+rVV10 elastic constants in VASP, 6 runs (98 to 103 atoms): 851 to 1,272 s each on 16 vCPUs (AMD EPYC, Intel Xeon).", "HSE06 levels in VASP, 4 runs (98 to 103 atoms): 139 to 228 s each on 16 vCPUs (AMD EPYC, Intel Xeon).", "r²SCAN optical spectrum in VASP, 4 runs (98 to 103 atoms): 401 to 884 s each on 16 vCPUs (AMD EPYC, Intel Xeon)."]}